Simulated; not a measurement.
{"formula": "WMoSe2S2", "space_group": "P-6m2", "property": "point defect", "of": {"defect": "S on Se's site"}, "method": {"name": "r²SCAN+rVV10 supercell at one k-point, searched from several starting structures in PBEsol, corrected for its size, and set against HSE06's band edges", "program": "VASP 6.6.1, with our DFT code for the band edges and the permittivity, and pydefect 0.10.1 for the correction"}, "notes": ["Charges from +2 to −2 were calculated, in a supercell of 54 atoms whose images lie 9.7 Å apart. There, at one mean-value k-point, away from Γ, VASP relaxed 15 defect structures with PBEsol, and then, with r²SCAN+rVV10, the best at each charge that the defect held. A relaxation stops, often at its first step in the second functional, once it is predicted to gain under 4 meV more in the first or 8 meV in the second, and that gain is counted. One that runs out of steps may have up to 50 meV left. The size correction (after Kumagai and Oba) uses a static permittivity of 6.1 to 14.9 by axis.", "An electron that might trap itself beside it wasn't sought. Only the nearest neighbours are listed, so longer bonds may be left out."], "caution": "The crystal's structure or ground state is in some doubt; see the notes after the results.", "structure": {"cell": {"a": 3.232, "c": 12.814}, "sites": [["W", "1a", 0, 0, 0], ["Mo", "1d", "1/3", "2/3", 0.5], ["Se", "2g", 0, 0, 0.3687], ["S", "2h", "1/3", "2/3", 0.1204]], "relaxed_in": "r²SCAN+rVV10", "starting_structure": "a calculated one from the Alexandria database"}, "values": {"host_band_gap_eV": 1.25, "stable_charges": [0], "transition_levels": [], "formation_energy_with_fermi_level_at_valence_band_top_eV": {"0": -0.08}, "formation_energy_with_fermi_level_in_mid_gap_eV": -0.08, "growth_for_these_energies": {"favours_the_defect": "most", "chemical_potentials_from_elements_at_0_K_eV": {"S": -1.38, "Se": -1.01}, "in_equilibrium_with": ["the phases into which the crystal would decompose, in its place", "solid MoSe₂ from the Materials Project", "solid Mo₃Se₄S₂ from our own calculations"]}, "opposite_growth": {"chemical_potentials_from_elements_at_0_K_eV": {"S": -0.45, "Se": 0.0}, "in_equilibrium_with": ["the phases into which the crystal would decompose, in its place", "solid WS₂ from the Materials Project", "solid MoSe₂ from the Materials Project", "solid W₂MoSe₆ from our own calculations"], "adds_to_formation_energy_eV": 0.09}}, "ground_state": {"method": "r²SCAN+rVV10", "program": "our DFT code", "energy_above_hull_meV_per_atom": 13, "magnetic_order": "none"}, "notes_on_the_results": {"notes": ["Aligned by the mean electrostatic potential, HSE06's valence-band top lies 0.23 eV below r²SCAN+rVV10's, and its conduction-band bottom 0.10 eV above r²SCAN+rVV10's, whose gap is 0.93 eV with the supercell's settings. These values leave out spin–orbit coupling, which narrows the ground state's gap by 0.04 eV. Unless it is said below, a deep level stays put while those edges move, so its depth changes by that edge's shift.", "The defect is neutral at every Fermi level, with no level in the gap.", "At a charge of 0, it has 3 Mo at 2.39 Å, where Se had 3 Mo at 2.51 Å.", "These energies put the crystal 13 meV per atom above its competing phases of other formulas, which is within the functional's error, so it is taken as level with them, which narrows the chemical potentials' range or fixes them.", "When neutral it costs about nothing, so it mixes freely with the host.", "The remaining notes are on the crystal's structure and ground state.", "At its size, the gap in r²SCAN+rVV10 is typically 20 to 40% too narrow, by our tests, and can be under half the real one."], "on_the_method": {"known_error": "This sort of defect wasn't checked systematically, but donors' levels deeper than 0.1 eV were 0.4 eV from measured ones on average, and anion vacancies' 0.6 eV; formation energies were 0.5 eV off for Schottky and Frenkel pairs, nearly all in halides, and a like calculation of neutral oxygen vacancies was 0.8 eV off."}}, "run_times": {"this_property": ["Our DFT code, r²SCAN single point, 2 runs (6 atoms): 3 s (98 k-points) and 6 s (432 k-points) on 4 vCPUs (AMD EPYC).", "Our DFT code, r²SCAN single point with band energies, 3 runs (6 atoms): from 6 s (300 k-points, bands at 12 k-points) to 20 s (300 k-points, bands at 124 k-points) on 4 vCPUs, summing to 35 s.", "Our DFT code, HSE06 single point with band energies (6 atoms, 243 k-points, bands at 2 k-points): 54 s on 16 vCPUs (Intel Xeon).", "Our DFT code, HSE06 single point (6 atoms, 243 k-points): 59 s on 16 vCPUs (AMD EPYC).", "Our DFT code, r²SCAN DFPT Γ-point phonons, permittivity and Born charges with their ground state (6 atoms, 300 k-points, further k-points of its own for the field's response): 19 s on 16 vCPUs (AMD EPYC).", "pydefect, finite-size charge corrections, 12 runs: 2 to 3 s each on 4 vCPUs (AMD EPYC), summing to 32 s.", "Its runs, timed or not, include those on the perfect crystal, and any on an element, but not those behind its hull of competing phases."]}}